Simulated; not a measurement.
{"formula": "NaLiPbCl4", "space_group": "Imma", "property": "electric field gradients and quadrupole couplings", "method": {"name": "r²SCAN+rVV10", "program": "dft", "known_error": "In our tests on 74 crystals, 83 quadrupole couplings of various elements lay typically 10% from the measured ones, and within 25% four times in five, though small ones can be far off."}, "notes": ["The gradients are for atoms at rest. Vzz is the tensor's principal value of largest size. A coupling is the size of eQVzz/h, for the isotope's tabulated quadrupole moment Q (Stone, IAEA, INDC(NDS)-0833, 2021). A site's number counts its element's sites in the structure's order.", "Spin–orbit coupling is left out, which can move the gradients at and beside Pb. In our tests it moved some heavy elements' by next to nothing, and Bi's in Bi₂Se₃ by over half.", "We haven't compared a gradient at Pb with measurement, so the known error doesn't cover it.", "The remaining notes are on the crystal's structure and ground state.", "Without spin–orbit coupling, the gap in r²SCAN+rVV10 of a halide of Tl or Pb is typically about 10% too narrow.", "With spin–orbit coupling a gap in r²SCAN+rVV10 is usually too narrow, so it needn't be nearer the real one than the gap without."], "caution": "Some of these results are doubtful; see the notes after them.", "values": {"sites": {"Na": {"Vzz_1e21_V_per_m2": 0.41, "asymmetry": 0.13, "isotope": "23Na", "quadrupole_coupling_size_MHz": 1.04, "highest_NQR_line_MHz": 0.522}, "Li": {"Vzz_1e21_V_per_m2": -0.053, "asymmetry": 0.71, "isotope": "7Li", "quadrupole_coupling_size_MHz": 0.051, "highest_NQR_line_MHz": 0.028}, "Pb": {"Vzz_1e21_V_per_m2": -7.14, "asymmetry": 0.04}, "Cl1": {"Vzz_1e21_V_per_m2": 4.35, "asymmetry": 0.77, "Vzz_axis": "at 34° to its shortest bond (to Li)", "isotope": "35Cl", "quadrupole_coupling_size_MHz": 8.6, "highest_NQR_line_MHz": 4.71}, "Cl2": {"Vzz_1e21_V_per_m2": -3.88, "asymmetry": 0.86, "Vzz_axis": "at 67° to its shortest bond (to Li)", "isotope": "35Cl", "quadrupole_coupling_size_MHz": 7.67, "highest_NQR_line_MHz": 4.28}}}, "structure": {"cell": {"a": 7.827, "b": 8.139, "c": 11.246}, "sites": [["Na", "4c", 0.25, 0.25, 0.25], ["Li", "4e", 0, 0.25, 0.6389], ["Pb", "4a", 0, 0, 0], ["Cl", "8h", 0, 0.0055, 0.2543], ["Cl", "8i", 0.238, 0.25, 0.4983]], "relaxed_in": "r²SCAN+rVV10", "starting_structure": "a calculated one from the Alexandria database"}, "ground_state": {"method": "r²SCAN+rVV10", "program": "dft", "energy_above_hull_meV_per_atom": 60, "magnetic_order": "none"}, "notes_on_the_results": {"notes": ["By Löwdin's projections, Cl1's p orbital along the axis of Vzz holds 1.83 electrons, and the two across it 1.92 each on average; Cl2's p orbital along the axis of Vzz holds 1.92 electrons, and the two across it 1.82 each on average. These counts move charge from anions to cations, so they compare only between sites with like neighbours, and to about 0.03 electron. In our tests an imbalance of under 0.2 electron followed the gradient poorly.", "Where the asymmetry is near 1, Vzz's sign and axis say little."]}, "run_times": {"this_property": ["r²SCAN+rVV10 single point with electric field gradients (14 atoms, 5×5×5 k-mesh): 16 s on 4 vCPUs (AMD EPYC).", "r²SCAN+rVV10 single point (14 atoms, 5×5×5 k-mesh): 45 s on 4 vCPUs (Intel Xeon).", "Together these used 4.1 vCPU-minutes."]}}